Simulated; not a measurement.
{"material": "amorphous In₅₀Zn₅₀ oxide", "family": "amorphous oxide semiconductors", "design": {"base": "In", "second": "Zn", "second_percent": 50, "third": null, "third_percent": 0, "fourth": null, "fourth_percent": 0}, "nominal_atomic_percent": {"In": 22.22, "O": 55.56, "Zn": 22.22}, "method": "One cell of this glass, which learned potentials quenched from the melt and DFT then relaxed. One cell's values scatter about the glass's. Springs kept the hot anions from pairing. So fast a quench leaves more disorder than a real glass has, and the composition may really crystallise or unmix. VASP then calculated the cells in r²SCAN+rVV10 at one k-point, without spin. A cell counts as relaxed if no force is over 0.15 eV/Å. A learned potential proposes how the ions follow a strain or a field, and directions in which it slides are pinned. That can leave one cell's modulus a fifth too high. The moduli are Voigt's averages, an upper bound. Neighbours are counted within 1.32 times the cation's usual distance to its three nearest anions, and their means are over the cations. The mean bond length averages each kind of bond's median. The formation energy is from the elements' crystals and molecules, whose runs had their own cutoff and k-meshes, with no correction. The electrons' responses are plain r²SCAN's. The spectrum is of independent electrons on a finer mesh, with the empty bands raised by HSE06's shift. Tauc's line is fitted where α is 30,000 to 200,000 per cm, and no gap is given where it ends well below the cells' lowest transitions. The index is at 633 nm, from ε∞ in a finite field, with that spectrum's dispersion.", "check_against_measurements": {"summary": "Against measurements on dense films and bulk glasses of oxides and oxynitrides, this method's mean error, and its root-mean-square error in a change, were: density 1% low and 5% (45 cases); Young's modulus 18% low and 21% (29 cases); index 1% high and 3% (34 cases); dielectric constant κ 3% low and 37% (76 cases); Tauc gap 13% low and 23% (31 cases, and 1 with no value). Over amorphous materials of all sorts, they were 1% high and 2% for 50 bond lengths, and 1% high and 13% for 53 coordination numbers. No formation energy or thermal conductivity was compared.", "properties": {"density": {"bar": "met", "least_change_taken_as_resolved": "12%"}, "Young's modulus": {"bar": "missed, with an error in a change of 21% (23% among films), against a bar of 11% and 64% for predicting no change", "least_change_taken_as_resolved": "26%"}, "refractive index": {"bar": "missed, with an error in a change of 4.1% among films, against a bar of 3.5% and 19% for predicting no change", "least_change_taken_as_resolved": "7%"}, "dielectric constant κ": {"bar": "missed, with an error in a change of 37% (45% among films), against a bar of 15% and 90% for predicting no change", "least_change_taken_as_resolved": "57%"}, "mean bond length": {"bar": "missed, with an error in a change of 2.7% among films, against a bar of 2% and 22% for predicting no change", "least_change_taken_as_resolved": "4%"}, "mean coordination number": {"bar": "missed, with an error in a change of 13% (15% among films), against a bar of 10% and 69% for predicting no change", "least_change_taken_as_resolved": "17%"}}}, "atoms_in_the_cell": {"In": 22, "O": 55, "Zn": 22}, "density_g_per_cm3": 6.47, "mean_coordination": 4.841, "mean_bond_length_angstrom": 2.084, "formation_energy_ev_per_atom": -1.674, "failures": ["It gave no elastic constants. They came out unstable, which this method's noise can cause."], "structure_from_the_learned_potential": {"cubic_cell_side_angstrom": 10.785, "positions_angstrom": {"In": [[0.364, 9.773, 4.191], [9.286, 4.714, 0.371], [9.154, 9.654, 7.336], [10.142, 7.758, 1.769], [6.374, 0.324, 4.698], [6.074, 5.58, 5.787], [2.21, 3.08, 8.323], [8.426, 2.493, 5.751], [10.061, 2.221, 2.91], [5.866, 8.91, 7.18], [9.465, 1.995, 8.767], [3.204, 6.15, 7.119], [0.58, 7.038, 9.692], [9.029, 5.567, 7.471], [6.447, 6.712, 9.406], [5.643, 3.678, 8.545], [7.455, 9.609, 10.114], [0.552, 10.289, 9.779], [5.289, 9.956, 1.874], [3.945, 0.502, 9.782], [2.583, 8.161, 2.005], [6.908, 7.318, 1.872]], "O": [[1.663, 4.678, 7.192], [9.789, 5.826, 9.317], [6.154, 2.034, 6.101], [6.016, 5.578, 2.674], [9.432, 0.937, 6.836], [9.687, 8.906, 5.44], [4.611, 8.153, 2.728], [4.763, 7.457, 8.171], [10.566, 2.598, 4.955], [10.075, 0.133, 2.81], [2.911, 6.022, 1.734], [7.519, 5.825, 0.288], [8.529, 8.749, 1.007], [0.061, 5.941, 0.988], [7.024, 9.519, 3.347], [2.594, 9.92, 8.866], [1.173, 3.045, 2.35], [9.383, 3.549, 7.323], [9.164, 10.695, 9.37], [6.978, 5.373, 7.813], [2.291, 10.072, 3.195], [4.806, 0.651, 3.316], [3.564, 1.599, 0.786], [0.794, 7.841, 3.298], [7.895, 1.734, 3.825], [6.289, 2.967, 1.486], [4.219, 6.323, 5.072], [7.659, 8.283, 8.429], [9.082, 4.078, 2.515], [6.917, 0.209, 0.875], [2.698, 2.018, 5.527], [5.662, 10.368, 8.924], [0.897, 8.535, 0.449], [7.531, 4.369, 4.932], [9.202, 2.699, 10.756], [0.902, 0.828, 0.463], [5.969, 8.177, 0.139], [5.026, 5.056, 10.036], [2.02, 7.597, 6.288], [1.416, 5.065, 4.225], [7.098, 2.257, 9.017], [2.575, 6.758, 9.35], [4.085, 2.195, 8.562], [6.596, 7.594, 5.586], [8.624, 7.062, 3.14], [1.422, 10.464, 5.826], [4.647, 9.83, 5.605], [4.589, 4.433, 6.901], [7.236, 10.334, 6.516], [0.793, 1.56, 8.372], [0.1, 8.743, 8.378], [4.145, 3.562, 3.682], [9.961, 5.889, 5.657], [3.621, 9.61, 0.555], [1.932, 3.999, 10.173]], "Zn": [[7.357, 1.995, 0.205], [3.156, 5.384, 10.647], [7.167, 3.539, 3.132], [9.005, 5.387, 4.013], [2.303, 0.235, 1.586], [4.613, 2.295, 2.277], [4.438, 2.887, 5.605], [0.402, 4.25, 5.806], [3.669, 8.385, 9.647], [0.865, 6.82, 5.013], [1.698, 2.562, 0.533], [2.194, 3.191, 4.05], [6.409, 0.951, 7.722], [1.199, 5.09, 2.307], [3.18, 0.169, 4.841], [4.122, 5.507, 3.266], [4.73, 8.15, 4.642], [0.591, 1.34, 6.352], [1.758, 9.192, 7.237], [8.09, 8.32, 4.606], [8.348, 10.417, 2.194], [5.939, 4.749, 0.919]]}}, "structure_relaxed_by_dft": {"cubic_cell_side_angstrom": 10.753, "positions_angstrom": {"In": [[0.38, 9.736, 4.182], [9.245, 4.702, 0.374], [9.141, 9.631, 7.314], [10.108, 7.745, 1.768], [6.367, 0.328, 4.682], [6.051, 5.555, 5.761], [2.228, 3.06, 8.249], [8.414, 2.49, 5.723], [10.024, 2.202, 2.861], [5.86, 8.883, 7.161], [9.452, 2.008, 8.745], [3.196, 6.146, 7.107], [0.574, 7.008, 9.67], [8.993, 5.582, 7.442], [6.425, 6.682, 9.38], [5.649, 3.661, 8.508], [7.439, 9.572, 10.084], [0.55, 10.257, 9.758], [5.258, 9.936, 1.876], [3.944, 0.5, 9.755], [2.574, 8.134, 1.99], [6.86, 7.294, 1.887]], "O": [[1.66, 4.678, 7.159], [9.741, 5.808, 9.296], [6.152, 2.041, 6.092], [5.999, 5.534, 2.695], [9.407, 0.947, 6.817], [9.664, 8.888, 5.418], [4.602, 8.113, 2.719], [4.756, 7.431, 8.145], [10.529, 2.589, 4.907], [10.043, 0.116, 2.81], [2.91, 5.998, 1.712], [7.476, 5.804, 0.299], [8.495, 8.718, 0.993], [0.06, 5.927, 0.979], [6.982, 9.478, 3.33], [2.587, 9.902, 8.854], [1.179, 3.017, 2.338], [9.395, 3.566, 7.289], [9.138, 10.668, 9.345], [6.954, 5.341, 7.789], [2.294, 10.043, 3.192], [4.776, 0.655, 3.33], [3.539, 1.604, 0.776], [0.803, 7.81, 3.28], [7.862, 1.721, 3.793], [6.256, 2.953, 1.472], [4.194, 6.299, 5.066], [7.654, 8.237, 8.398], [9.053, 4.061, 2.503], [6.881, 0.201, 0.873], [2.669, 2.031, 5.567], [5.661, 10.333, 8.903], [0.902, 8.512, 0.45], [7.522, 4.356, 4.929], [9.205, 2.678, 10.752], [0.864, 0.833, 0.481], [5.928, 8.147, 0.138], [5.002, 5.034, 9.991], [2.046, 7.604, 6.242], [1.41, 5.045, 4.206], [7.118, 2.263, 8.989], [2.564, 6.74, 9.3], [4.099, 2.184, 8.541], [6.577, 7.562, 5.576], [8.593, 7.034, 3.122], [1.423, 10.441, 5.811], [4.642, 9.807, 5.605], [4.562, 4.419, 6.893], [7.231, 10.301, 6.488], [0.8, 1.548, 8.359], [0.1, 8.708, 8.349], [4.124, 3.544, 3.69], [9.936, 5.9, 5.64], [3.598, 9.586, 0.56], [1.9, 3.991, 10.093]], "Zn": [[7.347, 1.982, 0.213], [3.14, 5.353, 10.6], [7.122, 3.556, 3.12], [9.002, 5.366, 3.995], [2.28, 0.257, 1.596], [4.584, 2.296, 2.271], [4.429, 2.885, 5.598], [0.372, 4.23, 5.807], [3.672, 8.355, 9.63], [0.881, 6.791, 4.998], [1.668, 2.565, 0.497], [2.166, 3.178, 4.063], [6.413, 0.947, 7.706], [1.196, 5.061, 2.285], [3.183, 0.18, 4.841], [4.086, 5.489, 3.266], [4.69, 8.127, 4.636], [0.6, 1.349, 6.325], [1.771, 9.178, 7.224], [8.072, 8.278, 4.595], [8.318, 10.384, 2.189], [5.879, 4.735, 0.92]]}}, "run_times": ["melt and quench on the learned potential PET-MAD-S 1.6 (with VASP's single points, to correct its pressure), 6 runs (99 atoms): 1,828 to 5,951 s each on 16 vCPUs (AMD EPYC, Intel Xeon).", "r²SCAN+rVV10 relaxation in VASP, 6 runs (99 atoms): 736 to 3,564 s each on 16 vCPUs (AMD EPYC, Intel Xeon).", "r²SCAN response to a field in VASP, 4 runs (99 atoms): 2,212 to 4,631 s each on 16 vCPUs (AMD EPYC, Intel Xeon).", "r²SCAN response to a field in VASP (again, by damped steps, as the Born charges had missed their sum rule) (99 atoms): 7,559 s on 16 vCPUs (AMD EPYC).", "r²SCAN+rVV10 force constants in VASP, 4 runs (99 atoms): 1,442 to 2,506 s each on 16 vCPUs (AMD EPYC, Intel Xeon).", "r²SCAN+rVV10 elastic constants in VASP, 5 runs (99 atoms): 2,364 to 4,669 s each on 16 vCPUs (AMD EPYC).", "HSE06 levels in VASP, 4 runs (99 atoms): 217 to 400 s each on 16 vCPUs (AMD EPYC, Intel Xeon).", "r²SCAN optical spectrum in VASP, 4 runs (99 atoms): 1,477 to 2,741 s each on 16 vCPUs (AMD EPYC, Intel Xeon).", "r²SCAN+rVV10 elastic constants in VASP, with no result: 3,139 s on 16 vCPUs (AMD EPYC)."]}